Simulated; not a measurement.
{"fragment": "Ni(CH3CH(CH3)NC(CH3)NC(CH3)CH3)(iPr-amd)", "formula": "NiC16H33N4", "abbreviations": {"iPr-amd": "N,N'-diisopropylacetamidinate, C8H17N2"}, "face": "Ni₂Al₃(10-11)", "about": "Part of a network of reactions for the thermal atomic layer deposition of Ni2Al3 on itself. The slab was cut from the crystal at rev-vdW-DF2's lattice (a = 4.023, c = 4.895 Å), and is 8.5 Å thick, with its lowest 56% of atoms held and Al outermost. In rev-vdW-DF2 it had the lowest surface energy of 27 endings of 9 low-index faces that aren't polar, each in its smallest cell, at chemical potentials midway between those of the film's equilibria with its two neighbouring solids. In rev-vdW-DF2's tests of this slab with Cl, CO and an adatom, a finer k-mesh than the energies' moved an energy of adsorption by up to 0.01 eV (0.9%), a wider cell (where the site was the same) by 0.01 eV (0.9%), and more held layers by 0.04 eV (2.9%), where the percentages are of those energies' mean size.", "method": "Plane-wave PAW DFT. rev-vdW-DF2 made the structures and vibrations, from starts that learned potentials proposed, and r²SCAN+rVV10, optB88-vdW and RPBE are single points on those structures. optB88-vdW is close kin to rev-vdW-DF2, so their agreement shows little, and RPBE has no dispersion, so it binds large fragments too weakly. A star marks what is adsorbed. Each fragment is alone in its cell on a clean face, where a film that grows is crowded and rough. Energies are electronic, with no zero-point energy unless they say so. The slab is Al96Ni48, with its lowest 80 atoms held, in a cell of 1.93 nm² by 27.5 Å, with a dipole correction. Its k-mesh is 2×2 shifted for structures and 3×3 for energies, which are extrapolated from a Gaussian smearing of 0.2 eV. Each energy had a search for lower electronic states. rev-vdW-DF2's also tested for a magnet, and the other methods have spin only where it found one. Free molecules and solids were relaxed in rev-vdW-DF2 too, in cells and meshes of their own, and each method has one cutoff for them and the slab. Atoms count as bonded within 1.22 times the sum of their covalent radii plus 0.1 Å, and hollows of different stacking aren't told apart. Wavenumbers are with the slab held still, so by the reduced mass the stretch of a bond to one of its atoms is too low, by up to about half where that atom is much the lighter.", "search": "The learned potential PET-MAD relaxed 112 starts, which were made by docking it at random sites. It then tried 96 changes to the lowest. Another learned potential relaxed 144 more starts. DFT relaxed 4 of the proposed structures.", "known_errors": ["Against 9 binding energies of H, O and small molecules on Ru, Rh and Ir, derived from measurements, the mean absolute error was 0.33 eV (29% of the mean size) in rev-vdW-DF2, 0.49 (43%) in r²SCAN+rVV10, 0.33 (29%) in optB88-vdW and 0.29 (25%) in RPBE. In rev-vdW-DF2, all of them were too strong. RPBE's error is mostly that of NH₃ and two alkanes, which it binds too weakly or not at all. In rev-vdW-DF2, 7 differences between them of over 0.2 eV (0.61 on average) were 25% off, and 100% had the right sign. So rev-vdW-DF2 missed our pass mark (0.2 eV and 25%, with differences under 50% off and 85% right in sign). Trends between faces are barely tested. No measured case had a halogen, a precursor or a large ligand, or was on Mo or a compound.", "In all 26 whole reactions that were checked against tabulated enthalpies (of metal halides, carbonyls and RuO₄), all four methods put the way from the gaseous precursor to the film too far uphill, by a mean 1.6 to 1.9 eV a molecule (47% to 57% of the mean size). Their spread doesn't show this error, and how it's shared among the steps is unknown.", "A random 75 early fragments were searched again, about three times as hard and from another seed. In rev-vdW-DF2 that found a state over 0.1 eV lower (3% of a mean formation energy) in 6 of them, by at most 0.8 eV. The larger ones among them had had about 50 to 65 starts on PET-MAD, where later ones have 112."], "first_starts_that_became_something_else_on_PET-MAD": {"Ni(CH3CH(CH3)NC(CH3)NC(CH3)CH3)* + iPr-amd*": 11, "Ni(iPr-amd)* + CH3CH(CH3)NC(CH3)NC(CH3)CH3*": 5, "Ni(CH3CH(CH3)NCCH3)(iPr-amd)* + CH3C(CH3)N*": 1}, "formation_energy_eV": {"reaction": "Ni(solid) + 16 CH4(g) + 4 NH3(g) → Ni(CH3CH(CH3)NC(CH3)NC(CH3)CH3)(iPr-amd)* + 21.5 H2(g)", "rev-vdW-DF2": 10.15, "r²SCAN+rVV10": 11.96, "optB88-vdW": 9.6, "RPBE": 16.72, "range": "7.12 eV, 59% of their mean size (2.36 eV without RPBE)", "signs": "agree"}, "in_rev-vdW-DF2": {"bonded": "Ni to 4 Al; C to 1 Al; N to 1 Al; N to 2 Al", "bonds_to_the_slab_Å": {"Ni1–Al(s)": [2.38, 2.39, 2.4, 2.48], "C6–Al(s)": [2.1], "N11–Al(s)": [1.95], "N44–Al(s)": [2.07, 2.13]}, "own_bonds_Å": {"C2–C6": 1.53, "C6–C7": 1.54, "C6–N11": 1.49, "N11–C12": 1.36, "C12–C13": 1.51, "Ni1–N17": 2.02, "C12–N17": 1.33, "N17–C18": 1.48, "C18–C20": 1.53, "C18–C24": 1.53, "C28–C32": 1.51, "Ni1–N33": 2.05, "C32–N33": 1.3, "N33–C34": 1.49, "C34–C36": 1.53, "C34–C40": 1.53, "C32–N44": 1.44, "N44–C45": 1.55, "C45–C47": 1.52, "C45–C51": 1.53}, "bader_charge_e": -3.73, "bader_charges_e": {"Ni1": -1.28, "C2": 0.01, "C6": -0.21, "C7": -0.0, "N11": -1.35, "C12": 0.98, "C13": 0.02, "N17": -1.13, "C18": 0.35, "C20": 0.01, "C24": 0.02, "C28": 0.0, "C32": 0.92, "N33": -1.12, "C34": 0.32, "C36": 0.0, "C40": 0.02, "N44": -1.4, "C45": 0.28, "C47": 0.01, "C51": 0.01}, "work_function_eV": {"clean": 3.88, "with_it": 3.01}, "largest_move_of_a_slab_atom_Å": 0.53, "poses_and_their_eV_above_it_on_the_structures_mesh": [["Ni to 4 Al; C to 1 Al; N to 1 Al; N to 2 Al", 0.0], ["Ni to 4 Al and 1 Ni; N to 1 Al (×4)", 0.34]], "structure_Å": "Ni1 0.00 0.00 1.59; C2 -4.35 -0.28 2.94; H3 -4.02 -0.26 4.00; H4 -3.87 -1.14 2.46; H5 -5.44 -0.47 2.95; C6 -4.05 1.03 2.21; C7 -4.88 2.16 2.84; H8 -5.94 2.04 2.57; H9 -4.83 2.18 3.94; H10 -4.56 3.15 2.48; N11 -2.59 1.30 2.12; C12 -1.75 1.65 3.14; C13 -2.27 2.24 4.42; H14 -2.75 3.22 4.26; H15 -3.03 1.57 4.85; H16 -1.47 2.35 5.16; N17 -0.46 1.42 2.94; C18 0.62 2.25 3.53; H19 1.45 2.14 2.81; C20 0.31 3.75 3.58; H21 -0.33 4.04 4.43; H22 1.26 4.32 3.67; H23 -0.19 4.08 2.66; C24 1.17 1.74 4.87; H25 2.06 2.32 5.15; H26 0.44 1.82 5.69; H27 1.47 0.68 4.79; C28 0.60 -4.04 3.28; H29 0.30 -3.97 4.33; H30 -0.16 -4.66 2.77; H31 1.55 -4.58 3.22; C32 0.72 -2.70 2.61; N33 -0.09 -1.70 2.73; C34 -1.27 -1.74 3.65; H35 -1.88 -0.89 3.32; C36 -2.17 -2.98 3.61; H37 -3.15 -2.69 4.02; H38 -2.33 -3.33 2.58; H39 -1.80 -3.81 4.22; C40 -0.81 -1.42 5.08; H41 -1.69 -1.34 5.73; H42 -0.16 -2.21 5.49; H43 -0.27 -0.47 5.11; N44 1.94 -2.51 1.86; C45 2.97 -2.25 2.99; H46 2.41 -2.41 3.93; C47 4.15 -3.22 3.04; H48 4.64 -3.13 4.03; H49 4.92 -2.98 2.29; H50 3.84 -4.27 2.90; C51 3.43 -0.80 3.02; H52 3.95 -0.59 3.97; H53 4.15 -0.58 2.21; H54 2.58 -0.11 2.92; Al(s) -0.97 -1.34 -0.12; Al(s) 0.95 1.51 -0.01; Al(s) -1.76 1.24 0.36; Al(s) 1.67 -1.10 0.28; Al(s) -4.57 0.74 0.19; Al(s) 2.21 -3.75 0.23"}, "doubts": ["Some of these results are doubtful; see the notes after them."], "notes_on_the_results": {"doubts": ["In DFT 1 of its 4 starts didn't stay whole, and the lowest of those became Ni(CH3CH(CH3)NC(CH3)NC(CH3)CH3)* + iPr-amd*, so this minimum may be a high and short-lived one, whose energy is no guide to how strongly the face binds it."]}, "run_times": ["a search for a fragment's poses with the learned potential PET-MAD (198 atoms): 4,003 s on 16 vCPUs (Intel Xeon).", "relaxations with a learned potential, and not DFT (198 atoms): 68 s on one shared H100.", "rev-vdW-DF2 relaxation of a slab, 5 runs (144 to 198 atoms): 128 to 1,243 s each on 16 vCPUs (AMD EPYC, Intel Xeon).", "rev-vdW-DF2 single point on a slab, with a search for lower electronic states, 2 runs (144 atoms): 99 to 707 s each on 16 vCPUs (AMD EPYC, Intel Xeon).", "r²SCAN+rVV10 single point on a slab, with a search for lower electronic states, 2 runs (144 to 198 atoms): 380 to 808 s each on 16 vCPUs (Intel Xeon).", "optB88-vdW single point on a slab, with a search for lower electronic states, 2 runs (144 to 198 atoms): 102 to 152 s each on 16 vCPUs (AMD EPYC).", "RPBE single point on a slab, with a search for lower electronic states, 2 runs (144 to 198 atoms): 76 to 104 s each on 16 vCPUs (AMD EPYC).", "a run of the DFT code that needed more memory (198 atoms): 601 s on 16 vCPUs (Intel Xeon).", "rev-vdW-DF2 single point on a slab, with a search for lower electronic states (198 atoms): 261 s on 32 vCPUs (AMD EPYC).", "rev-vdW-DF2 force constants of an adsorbate by finite differences in the DFT code, 9 runs (198 atoms): 1,200 to 3,299 s each on 16 vCPUs (AMD EPYC, Intel Xeon)."]}